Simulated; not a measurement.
{"formula": "Ba2CuIr3O12", "space_group": "P-1", "property": "plasma frequency and Fermi velocity", "method": {"name": "r²SCAN+U (U = 3 eV on Cu)", "program": "The DFT code and BoltzTraP2 26.3.1", "known_error": "In our tests on 28 metals, its plasma frequencies missed the measured ones by 13% in the median and were mostly too high, most of all in the magnets Fe and FeSn, at 1.7 and 2.6 times the measured."}, "notes": ["BoltzTraP2 interpolated the bands from 1268 irreducible k-points. The sums over the Fermi surface are at 300 K, without spin–orbit coupling. The plasma frequency is Drude's, unscreened. All electrons are taken to have one mean free path λ, which isn't calculated. Correlations that make electrons heavier are left out.", "These figures depend on the U, and this method can leave a real Mott insulator metallic.", "These are the figures of the magnetic order that is given, and can change much with that order.", "The remaining notes are on the crystal's structure and ground state.", "The magnetic orders were compared without spin–orbit coupling, which is strong on Ir, and can change which is lowest.", "r²SCAN+U can choose the wrong magnetic order, or give one to a crystal that really has none."], "caution": "The crystal's structure or ground state is in some doubt; see the notes after the results.", "structure": {"cell": {"a": 6.316, "b": 6.898, "c": 6.983, "alpha": 61.76, "beta": 88.29, "gamma": 63.35}, "sites": [["Ba", "2i", 0.1253, 0.2713, 0.3365], ["Cu", "1a", 0, 0, 0], ["Ir", "1d", 0.5, 0, 0], ["Ir", "1e", 0.5, 0.5, 0], ["Ir", "1h", 0.5, 0.5, 0.5], ["O", "2i", 0.1606, 0.7025, 0.9951], ["O", "2i", 0.2015, 0.5394, 0.4773], ["O", "2i", 0.2083, 0.103, 0.8225], ["O", "2i", 0.3462, 0.3132, 0.9932], ["O", "2i", 0.3725, 0.8592, 0.2594], ["O", "2i", 0.4267, 0.6771, 0.6754]], "relaxed_in": "r²SCAN+U (U = 3 eV on Cu)", "starting_structure": "a calculated one from the Alexandria database"}, "values": {"plasma_frequency_eV": 1.49, "rms_fermi_velocity_1e5_m_per_s": 1.92, "resistivity_times_mean_free_path_1e-16_ohm_m2": 47.0, "lowest_plasma_frequency_eV": 0.98, "highest_plasma_frequency_eV": 1.77, "resistivity_times_mean_free_path_along_best_axis_1e-16_ohm_m2": 33.7, "resistivity_times_mean_free_path_along_worst_axis_1e-16_ohm_m2": 101, "spin_polarisation_of_current_percent": -43}, "ground_state": {"method": "r²SCAN+U", "program": "dft", "energy_above_hull_meV_per_atom": 29, "magnetic_order": "ferrimagnetic"}, "notes_on_the_results": {"notes": ["The plasma frequency is 1.77 eV at 14° from [110], 1.59 at 12° from [10−1] and 0.98 at 22° from the normal to the ac plane, with a root mean square of 1.49.", "The resistivity times λ is 33.7 × 10⁻¹⁶ Ω m² at 10° from [011], 41.3 at 18° from [11−1] and 101 at 20° from the normal to the ac plane, with a harmonic mean of 47.0.", "The mean plasma frequency is 0.80 eV for the majority spin and 1.25 eV for the minority spin, which add in squares. In these sums the two spins have 0.10 and 0.20 states per eV and atom, with root-mean-square velocities of 1.80 and 1.98 × 10⁵ m/s. With one relaxation time, the current's spin polarisation is 43%, in favour of the minority spin.", "The remaining notes are on the crystal's structure and ground state.", "The crystal's relaxation moved far from the starting structure.", "The crystal's relaxation began in space group R-3m with 18 atoms in the primitive cell, and didn't keep that symmetry.", "Against the structure on which the magnetic orders were first compared, the lowest one's relaxation strains the crystal by up to 6.4% and shifts atoms by up to 0.84 Å.", "The crystal comes out as a metal with its U, which suits insulators: a U favours moments, and an order of charges or orbitals that would open a gap can be missed."]}, "run_times": {"this_property": ["r²SCAN+U single point with band energies, 7 runs (18 atoms, 392 k-points, spin-polarised): from 95 s (bands at 197 k-points) to 3.3 min (bands at 320 k-points) on 16 vCPUs, summing to 16 min.", "BoltzTraP2, band interpolation and Boltzmann transport, 3 runs (18 atoms, 11 bands): from 4 s (197 irreducible k-points) to 8 s (1,268 irreducible k-points) on 4 vCPUs (AMD EPYC), summing to 17 s.", "Together these used 4.3 vCPU-hours."]}}